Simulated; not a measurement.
{"formula": "CsDyZnTe3", "space_group": "Cmcm", "property": "band gap under pressure", "method": {"name": "r²SCAN+rVV10, from cells of slightly less and more volume with the shape and atoms relaxed, at 0 K", "program": "our DFT code", "known_error": "In our tests of r²SCAN on nine mostly stiff crystals without moments, the gap's dE/d ln V was on average 1.0 eV from the measured one and its dE/dP 7 meV per GPa, though a soft crystal's error per GPa can be many times that; none of those tests used our PAW files with 4f in the core."}, "notes": ["With 4f held in the core, the band edges are those of the other electrons, and the real crystal may have a 4f level between them.", "The slopes leave out spin–orbit coupling, which can change them.", "The remaining notes are on the crystal's structure and ground state.", "Dy is calculated as trivalent, with its 4f electrons held in the core, so their moment and levels are left out. Its PAW file is pslibrary's, regenerated with an added f projector that was set by agreement with VASP.", "The gap in r²SCAN+rVV10 is typically 20 to 30% too narrow, by our tests.", "With spin–orbit coupling a gap in r²SCAN+rVV10 is usually too narrow, so it needn't be nearer the real one than the gap without.", "The ground state's values with spin–orbit coupling are our DFT code's without it, plus the changes that VASP finds in r²SCAN, since our DFT code can't add it with our PAW files that hold 4f electrons in the core."], "caution": "The crystal's structure or ground state is in some doubt; see the notes after the results.", "structure": {"cell": {"a": 4.376, "b": 16.74, "c": 11.604}, "sites": [["Cs", "4c", 0, 0.2556, 0.25], ["Dy", "4a", 0, 0, 0], ["Zn", "4c", 0, 0.5402, 0.25], ["Te", "4c", 0, 0.9419, 0.25], ["Te", "8f", 0, 0.377, 0.557]], "relaxed_in": "r²SCAN+rVV10", "starting_structure": "a measured one from the Crystallography Open Database"}, "values": {"gap_slope_with_pressure_meV_per_GPa": null, "gap_slope_with_log_volume_eV": null, "least_direct_gap_slope_with_log_volume_eV": 1.06, "hydrostatic_bulk_modulus_GPa": 21.8}, "ground_state": {"method": "r²SCAN+rVV10", "program": "our DFT code", "energy_above_hull_meV_per_atom": 0, "band_gap_eV": 1.69, "band_gap_with_spin_orbit_eV": 1.46, "magnetic_order_without_4f_moments": "none"}, "notes_on_the_results": {"notes": ["With 2% less and more volume (steps of 0.02 in ln V), and the shape and atoms relaxed, the pressure changes by +0.46 and −0.41 GPa, which is a bulk modulus of 21.8 GPa. Each 1% of volume changes a by 0.22%, b by 0.59% and c by 0.20%.", "The r²SCAN+rVV10 gap changes by −45 meV when squeezed and by +26 meV when stretched. Those make no single slope, as the bottom of the conduction bands moves to another k-point when stretched. The squeezed side alone gives a dE/d ln V of 2.27 eV and the stretched side 1.28, and neither counts as a result.", "The least direct gap changes by −22 meV when squeezed and by +20 meV when stretched, so its dE/d ln V is 1.06 eV and its dE/dP is −48.5 meV per GPa.", "The remaining notes are on the crystal's structure and ground state.", "The ground state's band edges weren't searched for again with spin–orbit coupling, so its gap with that may be too wide."]}, "run_times": {"this_property": ["Our DFT code, r²SCAN+rVV10 relaxation in a fixed cell, 6 runs (12 atoms, 120 k-points): from 12 s (1 step) to 30 s (4 steps) on 16 vCPUs (AMD EPYC), summing to 2.2 min.", "Our DFT code, r²SCAN+rVV10 single point with band energies, 3 runs (12 atoms, 24 k-points, bands at 54 k-points): 13 to 14 s each on 16 vCPUs (AMD EPYC), summing to 40 s.", "Together these used 45 vCPU-minutes."]}}